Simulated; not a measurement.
{"formula": "Ta0.75Nb1.25O5", "space_group": "C2/c", "property": "random alloy", "of": {"alloy": "(Ta1-xNbx)2O5", "x": 0.625}, "method": {"name": "r²SCAN on a special quasirandom cell of 112 atoms, at 0 K and without the entropy of mixing; the gap is HSE06's without spin–orbit coupling, self-consistent on one k-point, plus what a dense mesh adds in the end members, and with degenerate band edges averaged", "program": "The DFT code, and icet 4.0 for the arrangement", "known_error": "In our tests on 35 oxides of early transition metals to which it gave over 4 eV, HSE06's gap was always wider than the measured one, mostly an edge of absorption, by 1.0 eV on average; in 15 alloys, mostly of tetrahedral semiconductors, its bowing was 0.2 eV off on average."}, "notes": ["A point with no name holds a band edge of an end member, and in the alloy may lie on a valley's slope.", "The formation energy is relative to bcc Nb, bcc Ta and O₂ molecules.", "Our list of phases has no other structure of this formula, so none was compared.", "Coordinates of k are in the reciprocal axes of the conventional cell."], "values": {"band_gap_eV": 4.25, "band_gap_with_spin_orbit_eV": 4.24, "gap_type": "indirect", "valence_top_at": "Γ", "conduction_bottom_at": "near k = (0.78, 0.01, −0.27)", "least_direct_gap_eV": 4.45, "gaps_to_the_conduction_edge_at_other_points_eV": {"near k = (0.17, 0.44, −0.08)": 4.32, "zone-boundary point k = (0.5, 0.5, 0)": 4.34, "near k = (0, 0.56, 0)": 4.34, "zone-boundary point k = (1, 0, 0)": 4.44}, "bowing_at_this_x_eV": 0.51, "end_members_gaps_in_this_structure_eV": {"Ta2O5": 4.73, "Nb2O5": 4.1}, "mixing_energy_meV_per_atom": 1.2, "interaction_parameter_eV_per_shared_site": 0.018, "formation_energy_eV_per_atom": -2.963, "density_g_per_cm3": 6.54, "volume_Å3_per_atom": 12.03, "volume_above_vegards_law_percent": 0.0}, "structure": {"cell": {"a": 12.807, "b": 4.882, "c": 5.559, "beta": 104.23}, "sites": [[{"Ta": 0.375, "Nb": 0.625}, "8f", 0.1403, 0.2439, 0.2568], ["O", "4e", 0, 0.1047, 0.25], ["O", "8f", 0.1101, 0.4457, 0.9743], ["O", "8f", 0.2052, 0.0702, 0.6279]], "relaxed_in": "r²SCAN", "starting_structure": "one between the relaxed Ta2O5 and Nb2O5, both begun in the structure of Ta2O5, which is a calculated one from the Open Quantum Materials Database"}, "ground_state": {"method": "r²SCAN", "program": "dft", "energy_above_hull_meV_per_atom": 1}, "notes_on_the_results": {"notes": ["The bowing is of the gap from Γ to near k = (0.78, 0.01, −0.27), which is 4.82 eV in Ta2O5 and 4.10 in Nb2O5.", "The structure is the supercell's average, in Ta2O5's symmetry, and the atoms lie up to 0.04 Å from its sites. A learned potential took the relaxation's first steps, and DFT finished it."]}, "run_times": {"this_property": ["r²SCAN single point, 7 runs (14 atoms): from 5 s (48 k-points) to 28 s (60 k-points, spin-polarised) on 4 vCPUs (Intel Xeon), summing to 1.8 min.", "r²SCAN relaxation, 3 runs: from 11 s (14 atoms, 60 k-points, 8 steps) to 8.4 min (112 atoms, 2×2×2 k-mesh, 8 steps) on 16 vCPUs, summing to 8.8 min.", "r²SCAN single point with band energies, 3 runs: from 6 s (14 atoms, 60 k-points, bands at 134 k-points) to 2.1 min (112 atoms, 1 k-point, bands at 8 k-points) on 16 vCPUs, summing to 2.4 min.", "r²SCAN single point with band energies, 6 runs (14 atoms): from 5 s (8 k-points, bands at 6 k-points) to 11 s (60 k-points, bands at 27 k-points) on 4 vCPUs (Intel Xeon), summing to 49 s.", "r²SCAN+SOC single point with band energies (14 atoms, 48 k-points, bands at 12 k-points): 28 s on 16 vCPUs (Intel Xeon).", "r²SCAN+SOC single point with band energies, 2 runs (14 atoms, 8 k-points, bands at 6 k-points): 36 to 42 s each on 4 vCPUs (Intel Xeon).", "The learned potential PET-MAD, first guess at the structure, which DFT may not use (14 atoms): 10 s on 4 vCPUs (Intel Xeon).", "The learned potential PET-MAD, relaxations of the shaken end members, with the choice of their supercell (112 atoms): 32 s on 4 vCPUs (Intel Xeon).", "HSE06 single point with band energies, 4 runs (14 atoms, bands at 6 k-points): from 36 s (36 k-points) to 58 s (8 k-points) on 16 vCPUs (AMD EPYC), summing to 3.1 min.", "icet and the learned potential PET-MAD, search for a special quasirandom structure, and its relaxation to start DFT from (112 atoms): 38 s on 4 vCPUs (Intel Xeon).", "HSE06 single point with unfolded bands (112 atoms, 1 k-point, bands at 6 k-points): 22 min on 16 vCPUs (AMD EPYC).", "Together these used 10 vCPU-hours.", "Of these, the runs added for a random alloy's supercell used 10 vCPU-hours.", "Its runs, timed or not, include those on its pure end members."]}}